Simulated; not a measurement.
{"formula": "Ge0.744Sn0.256", "space_group": "Fd-3m", "property": "random alloy", "of": {"alloy": "Ge1-xSnx", "x": 0.256}, "method": {"name": "r²SCAN on a special quasirandom cell of 90 atoms, at 0 K and without the entropy of mixing; the gap is HSE06's without spin–orbit coupling, self-consistent on one k-point, plus what a dense mesh adds in the end members, and with degenerate band edges averaged", "program": "The DFT code, and icet 4.0 for the arrangement", "known_error": "In our tests on seven alloys with a gap and no moments, whose interaction parameters were between 0 and 0.25 eV, those lay 0.03 eV from measured or fitted values on average, usually above."}, "notes": ["Sn's gap counts as negative, since its bands are inverted.", "The distances are means over each shared site's 4 nearest atoms.", "Our list of phases has no other structure of this formula, so none was compared."], "structure": {"origin_choice": 2, "cell": {"a": 5.908}, "sites": [[{"Ge": 0.744, "Sn": 0.256}, "8a", 0.125, 0.125, 0.125]], "relaxed_in": "r²SCAN", "starting_structure": "one between the relaxed Ge and Sn, both begun in the structure of Ge, which is a measured one from the Crystallography Open Database"}, "values": {"band_gap_eV": null, "end_members_gaps_in_this_structure_eV": {"Ge": 0.77, "Sn": -0.41}, "mixing_energy_meV_per_atom": 46.9, "interaction_parameter_eV_per_shared_site": 0.246, "formation_energy_eV_per_atom": 0.047, "density_g_per_cm3": 5.44, "volume_Å3_per_atom": 25.78, "volume_above_vegards_law_percent": 0.4, "mean_nearest_neighbour_distances_Å": {"Ge–Ge": 2.49, "Ge–Sn": 2.63, "Sn–Sn": 2.77}}, "ground_state": {"method": "r²SCAN", "program": "dft", "energy_above_hull_meV_per_atom": 47}, "notes_on_the_results": {"notes": ["Its gap in HSE06 has no value. Taken as they stand, this cell's levels give 0.07 eV, but the s-like level lies among the p-like ones, so the gap is within about 0.1 eV of zero, and may be inverted.", "The structure is the supercell's average, in Ge's symmetry, and the atoms lie up to 0.27 Å from its sites. A learned potential took the relaxation's first steps, and DFT finished it.", "The formation energy is relative to diamond Ge and grey Sn."]}, "run_times": {"this_property": ["r²SCAN single point, 5 runs (2 atoms): from 1 s (9×9×9 k-mesh) to 9 s (360 k-points) on 4 vCPUs, summing to 22 s.", "r²SCAN relaxation, 3 runs (2 atoms): from 2 s (7×7×7 k-mesh, 4 steps) to 13 s (14×14×14 k-mesh, 2 steps) on 4 vCPUs, summing to 19 s.", "r²SCAN relaxation (90 atoms, 2×2×2 k-mesh, 4 steps): 25 min on 16 vCPUs (AMD EPYC).", "r²SCAN single point with band energies, 9 runs (2 atoms): from 1 s (9×9×9 k-mesh, bands at 9 k-points) to 4 s (45 k-points, bands at 3 k-points) on 4 vCPUs, summing to 26 s.", "r²SCAN single point with band energies (90 atoms, 1 k-point, bands at 5 k-points): 9.4 min on 16 vCPUs (AMD EPYC).", "The learned potential PET-MAD, relaxations of the shaken end members, with the choice of their supercell (90 atoms): 69 s on 4 vCPUs (AMD EPYC).", "HSE06 single point with band energies, 4 runs (2 atoms, bands at 3 k-points): from 14 s (45 k-points) to 18 s (6×6×6 k-mesh) on 16 vCPUs (AMD EPYC), summing to 64 s.", "icet and the learned potential PET-MAD, search for a special quasirandom structure, and its relaxation to start DFT from (90 atoms): 34 s on 4 vCPUs (Intel Xeon).", "r²SCAN+SOC single point with band energies, 2 runs (2 atoms, 45 k-points, bands at 3 k-points): 10 to 14 s each on 4 vCPUs (AMD EPYC).", "r²SCAN+SOC single point with band energies (90 atoms, 1 k-point, bands at 1 k-point): 2.1 h on 16 vCPUs (AMD EPYC).", "HSE06 single point with unfolded bands (90 atoms, 1 k-point, bands at 2 k-points): 38 min on 32 vCPUs (Intel Xeon).", "Together these used 64 vCPU-hours.", "Its runs, timed or not, include those on its pure end members."]}}